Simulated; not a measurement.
{"formula": "AgF", "space_group": "Pm-3m", "property": "band gap", "method": {"name": "HSE06, without phonons or spin–orbit coupling, but for the values that name the coupling", "program": "dft", "known_error": "In our tests on 80 compounds of Cu or Ag, HSE06 missed the measured gap by 0.35 eV on average, and was usually too narrow."}, "notes": ["The change that spin–orbit coupling makes to the gap is from HSE06 made self-consistent with it.", "The remaining notes are on the crystal's structure and ground state.", "r²SCAN puts Cu's and Ag's filled d levels too high, so such a compound's gap is typically 1 to 2 eV too narrow, and can close."], "structure": {"cell": {"a": 2.976}, "sites": [["Ag", "1a", 0, 0, 0], ["F", "1b", 0.5, 0.5, 0.5]], "relaxed_in": "r²SCAN", "starting_structure": "a calculated one from the Materials Cloud three-dimensional crystals database, as copied in the data set Massive Atomic Diversity"}, "values": {"band_gap_eV": 1.33, "gap_type": "indirect", "valence_top_at": "R", "conduction_bottom_at": "Γ", "least_direct_gap_eV": 2.29, "least_direct_gap_at": "Γ", "band_gap_with_spin_orbit_eV": 1.18, "least_direct_gap_with_spin_orbit_eV": 2.04}, "measured": ["Measured on AgF (Fm-3m): band gap 2.8 eV (4.8 K).", "Measured on AgF (Fm-3m): band gap 2.8 eV.", "Measured on AgF (phase not stated): band gap 2.8 eV (single crystal, indirect).", "Measured on AgF (Fm-3m): smallest direct gap 4.63 eV (single crystal, direct transition at zone centre)."], "ground_state": {"method": "r²SCAN", "program": "dft", "energy_above_hull_meV_per_atom": 14, "band_gap_eV": 0.0, "magnetic_order": "none"}, "notes_on_the_results": {"notes": ["The structure was relaxed as a metal's, since r²SCAN leaves it no gap.", "The remaining notes are on the crystal's structure and ground state.", "The crystal lies 14 meV per atom above another structure of this formula, one from our own calculations in space group P6_3/mmc."]}, "run_times": {"this_property": ["HSE06 single point with band energies (2 atoms, 9×9×9 k-mesh, bands at 3 k-points): 25 s on 16 vCPUs (Intel Xeon).", "r²SCAN+SOC single point with band energies (2 atoms, 11×11×11 k-mesh, with a search for the band edges): 8 s on 4 vCPUs (Intel Xeon).", "HSE06+SOC single point with band energies (2 atoms, 9×9×9 k-mesh, bands at 1 k-point): 37 s on 16 vCPUs (AMD EPYC).", "Together these used 17 vCPU-minutes."]}}